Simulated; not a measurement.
{"formula": "HgCd2Se2S", "space_group": "Cmc2_1", "property": "Seebeck coefficient against doping and temperature", "of": {"carriers": "electrons"}, "method": {"name": "Boltzmann equation at a constant relaxation time, on HSE06's bands with spin–orbit coupling, as our own script fitted them to its levels and r²SCAN's", "program": "The DFT code and BoltzTraP2 26.3.1", "known_error": "In our tests on 16 doped crystals with gaps under 1 eV in r²SCAN, it missed 66 measured coefficients by 20 μV/K in the median, and nine in ten by under 70."}, "notes": ["BoltzTraP2 interpolated the bands from 130 k-points that symmetry leaves distinct, and misses further points near the edges by about 1 meV.", "Each mass is that of one parabolic band with as many electrons and the same conductivity or Seebeck coefficient.", "The values without an axis are for grains of all orientations side by side.", "While one sign of carrier conducts, the coefficient depends on how the relaxation time changes with energy, and not on its length. The second set of values has scattering in proportion to the density of states, which in doped crystals missed measurements by more, nearly always falling short, and sometimes had the wrong sign.", "The highest power factor is sought among the dopings of 10¹⁷ to 10²¹ per cm³ that give the coefficient the carriers' own sign, and leave the Fermi level within 0.5 eV of the gap.", "Doping only moves the Fermi level in the static crystal's bands, which is crude at 10²¹ per cm³. Phonon drag and polarons are left out, and whether the crystal can be so doped or so heated isn't calculated.", "The remaining notes are on the crystal's structure and ground state.", "Without spin–orbit coupling, a narrow gap in r²SCAN+rVV10 of a compound of Sb, Te, Hg or Tl can be too wide as well as too narrow."], "caution": "Some of these results are doubtful; see the notes after them.", "structure": {"cell": {"a": 12.792, "b": 7.381, "c": 6.971}, "sites": [["Hg", "4a", 0, 0.1589, 0], ["Cd", "8b", 0.162, 0.328, 0.4823], ["Se", "8b", 0.166, 0.3331, 0.8616], ["S", "4a", 0, 0.1644, 0.3664]], "relaxed_in": "r²SCAN+rVV10", "starting_structure": "a calculated one from the Alexandria database"}, "values": {"net_doping_per_cm3": [1e+18, 1e+19, 1e+20, 1e+21], "seebeck_coefficient_microvolt_per_K": {"300 K": [-207, -68, null, null], "600 K": [-296, -126, null, null], "900 K": [-353, -172, null, null]}, "seebeck_coefficient_with_scattering_by_density_of_states_microvolt_per_K": {"300 K": [-157, -36, null, null], "600 K": [-238, -76, null, null], "900 K": [-290, -112, null, null]}, "seebeck_coefficient_by_axis_microvolt_per_K": {"a": {"300 K": [-207, -68, null, null], "600 K": [-296, -126, null, null], "900 K": [-353, -172, null, null]}, "b": {"300 K": [-206, -68, null, null], "600 K": [-296, -126, null, null], "900 K": [-352, -172, null, null]}, "c": {"300 K": [-207, -68, null, null], "600 K": [-297, -127, null, null], "900 K": [-354, -173, null, null]}}, "conductivity_over_relaxation_time_1e18_per_ohm_m_s": {"300 K": [0.26, 2.3, null, null], "600 K": [0.23, 2.1, null, null], "900 K": [0.22, 2.0, null, null]}, "conductivity_over_relaxation_time_by_axis_1e18_per_ohm_m_s": {"a": {"300 K": [0.24, 2.1, null, null], "600 K": [0.22, 2.0, null, null], "900 K": [0.2, 1.9, null, null]}, "b": {"300 K": [0.25, 2.2, null, null], "600 K": [0.23, 2.1, null, null], "900 K": [0.21, 2.0, null, null]}, "c": {"300 K": [0.28, 2.4, null, null], "600 K": [0.25, 2.3, null, null], "900 K": [0.23, 2.2, null, null]}}, "undoped_seebeck_coefficient_microvolt_per_K": {"600 K": -755, "900 K": -498}, "undoped_seebeck_coefficient_with_scattering_by_density_of_states_microvolt_per_K": {"600 K": -927, "900 K": -612}, "undoped_seebeck_coefficient_by_axis_microvolt_per_K": {"a": {"600 K": -746, "900 K": -490}, "b": {"600 K": -733, "900 K": -485}, "c": {"600 K": -784, "900 K": -516}}, "undoped_conductivity_over_relaxation_time_1e18_per_ohm_m_s": {"600 K": 7.7e-05, "900 K": 0.0053}, "undoped_conductivity_over_relaxation_time_by_axis_1e18_per_ohm_m_s": {"a": {"600 K": 7.3e-05, "900 K": 0.005}, "b": {"600 K": 7.6e-05, "900 K": 0.0053}, "c": {"600 K": 8.2e-05, "900 K": 0.0057}}, "undoped_carriers_of_each_sign_per_cm3": {"600 K": 290000000000000.0, "900 K": 2.2e+16}, "fermi_level_above_the_conduction_band_bottom_eV": {"300 K": [0.02, 0.15, null, null], "600 K": [-0.04, 0.13, null, null], "900 K": [-0.12, 0.1, null, null]}, "conductivity_mass_in_electron_masses": {"300 K": [0.11, 0.13, null, null], "600 K": [0.12, 0.13, null, null], "900 K": [0.13, 0.14, null, null]}, "seebeck_mass_in_electron_masses": {"300 K": [0.1, 0.11, null, null], "600 K": [0.11, 0.11, null, null], "900 K": [0.11, 0.12, null, null]}, "highest_power_factor_over_relaxation_time_1e10_W_per_m_K2_s": {"300 K": 1.3, "600 K": 3.4, "900 K": 6.2}, "doping_at_that_power_factor_per_cm3": {"300 K": 3e+18, "600 K": 9e+18, "900 K": 2e+19}, "seebeck_coefficient_at_that_power_factor_microvolt_per_K": {"300 K": -131, "600 K": -136, "900 K": -135}, "gap_of_these_bands_eV": 1.11}, "ground_state": {"method": "r²SCAN+rVV10", "program": "dft", "energy_above_hull_meV_per_atom": 29, "magnetic_order": "none"}, "notes_on_the_results": {"notes": ["The bands are r²SCAN's, corrected by a fit to HSE06's own levels at 38 k-points. Near the edges the fit misses a point that is left out of it by about 2 meV, on average.", "The bands have a gap of 1.11 eV, against a gap of 0.64 eV in r²SCAN with spin–orbit coupling.", "Within 0.3 eV of their bottom, the conduction bands have minima at Γ (one valley).", "The undoped values hang on the gap, and the coefficient above all on the assumption that electrons and holes have the same relaxation time. At 600 and 900 K they hold only for a perfect crystal, since a real one's defects can outnumber so few carriers. At 600 K the coefficient can be tens of μV/K off, since the sums count no state over 18 kT from the Fermi level. At 300 K the gap is too wide for the sums to give them.", "A null Seebeck coefficient at one doping is where the Fermi level would lie over 0.5 eV beyond the gap, which wasn't calculated."]}, "run_times": {"this_property": ["r²SCAN single point, 2 runs (12 atoms): 11 s (36 k-points) and 65 s (120 k-points) on 4 vCPUs.", "r²SCAN single point with band energies (12 atoms, 72 k-points, bands at 84 k-points): 24 s on 16 vCPUs (AMD EPYC).", "r²SCAN single point with band energies (12 atoms, 72 k-points, bands at 4 k-points): 42 s on 4 vCPUs (Intel Xeon).", "r²SCAN+SOC single point with band energies, 7 runs (12 atoms, 72 k-points): from 19 s (bands at 4 k-points) to 63 s (bands at 62 k-points) on 16 vCPUs (AMD EPYC), summing to 4.0 min.", "Gaussian-process model of a hybrid's correction to the bands, 3 runs: 1 to 2 s each on 4 vCPUs (AMD EPYC), summing to 5 s.", "HSE06+SOC single point with band energies, 5 runs (12 atoms, 3×3×3 k-mesh, bands at 6 k-points, light settings): 73 s to 2.7 min each on 32 vCPUs (AMD EPYC), summing to 10 min.", "BoltzTraP2, band interpolation and Boltzmann transport (12 atoms, 14 bands, 130 irreducible k-points): 9 s on 4 vCPUs (AMD EPYC).", "BoltzTraP2, band interpolation and search for valleys (12 atoms, 14 bands, 130 irreducible k-points): 9 s on 4 vCPUs (AMD EPYC).", "Together these used 6.8 vCPU-hours."]}}